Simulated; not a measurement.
{"material": "amorphous Si₀.₈P₀.₂O₂.₁ on GaAs", "family": "amorphous insulators on silicon, germanium and other cubic channels", "design": {"channel": "GaAs", "host": "Si", "guest": "P", "share": 0.2, "nitrogen": 0}, "what": "one periodic stack of amorphous Si₀.₈P₀.₂O₂.₁ and GaAs(001), with two interfaces", "formula": "Ga48As40O117P10Si40", "method": "A stack is periodic, with two abrupt interfaces on GaAs(001), and has no native oxide, interlayer, hydrogen or fixed charge. Both of the channel's faces end in Ga. The insulator has just enough extra anions to take the electrons of the faces' cut bonds. The insulator was melted and quenched between the faces by the learned potential PET-MAD, with every mass set to 25 u, under restraints that keep the channel whole, its back bonds free of anions, the anions apart and the film unpolarised. Then r²SCAN relaxed it for up to about eight steps at one k-point, with the channel's inner planes held, and lined up the two sides by the potentials at their atoms. The insulator's edges are medians over 6 cells of the glass alone, which PET-MAD quenched and r²SCAN relaxed. They are from PBE0 with 1/ε∞ of exact exchange, in one snapshot of PET-MAD's zero-point and 300 K vibrations. The channel's edges are HSE06's at r²SCAN's lattice, with the valence edge raised as spin–orbit coupling raises r²SCAN's. The code is our DFT code, but for the channel's lattice and spin–orbit shift and the glass's ε∞, which are VASP's.", "check_against_measurements": {"summary": "This method failed its check, against internal photoemission from one group on 12 channels and photoemission from seven groups on silicon. Between channels, a change in the insulator's conduction edge over the channel's valence edge was 0.68 eV off (root mean square), where 0.5 was allowed and predicting no change gives 0.70. A change of insulator was 0.69 eV off for electrons, against 0.64, and 0.87 for holes, against 0.92. Without silica, both were about twice as far off as predicting no change. Against internal photoemission, the conduction edges of insulators other than silica lay 0.5 eV too low on silicon, on average, and 0.5 eV too high on germanium. Barriers for holes were 0.7 eV too high on average, and Al₂O₃'s and HfO₂'s on silicon 0.9 to 2.3 eV too high. Nine of the alloy channels weren't compared, SiGe among them. The channel's gap, which the barrier for electrons subtracts, is unchecked, as are the density, the permittivity and the bonds.", "properties": {}}, "caveats": ["The potential feels no long-range field, and it sets where the ions near the interface end up, and so the interface's dipole. Melting eight pairs again in r²SCAN moved their mean barriers by up to 0.7 eV, and the standard errors leave that out.", "A stack has a gap if r²SCAN gives it over 0.3 eV at its one k-point. The others are averaged in, and the mean is unsound if they are the majority.", "By our own rule, a cell is partly crystallised if its cations' strongest Bragg peak is over half a perfect crystal's. Glassy ones have 0.15 to 0.4 of it, and some lie between.", "The hybrid's gaps of these glasses can miss those of real films by about 2 eV either way. Silica's is 9.9 eV against a measured 8.9 (Afanas'ev and Stesmans, 2000)."], "this_stack": {"electron_barrier_ev": 3.906, "hole_barrier_ev": 4.09, "r2scan_gap_at_one_k_point_ev": 0.674}, "mean_of_all_stacks": {"electron_barrier_ev": 3.661, "hole_barrier_ev": 4.335, "percent_with_a_gap": 50.0}, "partly_crystallised": false, "strongest_bragg_peak_of_the_cations": 0.258, "mean_atom_of_the_channel_faces": {"bonds_to_insulator_anions": 1.938, "bonds_to_insulator_cations": 0.062, "bonds_along_the_face": 0.0, "share_with_under_four_bonds": 0.188}, "largest_force_left_ev_angstrom": 0.685, "quench_ps": 13.8, "structure_from_learned_potential": {"lattice_angstrom": [[11.336, 0.0, 0.0], [0.0, 11.336, 0.0], [0.0, 0.0, 34.707]], "sites_fractional": [["Ga", 0.9929, 0.9997, 0.3969], ["Ga", 0.2133, 0.1739, 0.4055], ["Ga", 0.9802, 0.4703, 0.398], ["Ga", 0.2412, 0.7303, 0.4222], ["Ga", 0.5142, 0.0295, 0.3939], ["Ga", 0.7508, 0.2095, 0.4041], ["Ga", 0.5002, 0.4626, 0.4171], ["Ga", 0.7692, 0.8042, 0.4115], ["As", 0.1361, 0.3621, 0.3696], ["As", 0.3639, 0.126, 0.359], ["As", 0.1322, 0.8578, 0.3711], ["As", 0.3716, 0.6095, 0.378], ["As", 0.6372, 0.3722, 0.3711], ["As", 0.8736, 0.1201, 0.3566], ["As", 0.6276, 0.874, 0.364], ["As", 0.8732, 0.6388, 0.3715], ["Ga", 0.0045, 0.2536, 0.3248], ["Ga", 0.2426, 0.989, 0.3252], ["Ga", 0.003, 0.7485, 0.3273], ["Ga", 0.2515, 0.499, 0.329], ["Ga", 0.5045, 0.2579, 0.3268], ["Ga", 0.7453, 0.9951, 0.322], ["Ga", 0.495, 0.739, 0.3296], ["Ga", 0.7481, 0.5061, 0.3285], ["As", 0.125, 0.125, 0.2858], ["As", 0.375, 0.375, 0.2858], ["As", 0.125, 0.625, 0.2858], ["As", 0.375, 0.875, 0.2858], ["As", 0.625, 0.125, 0.2858], ["As", 0.875, 0.375, 0.2858], ["As", 0.625, 0.625, 0.2858], ["As", 0.875, 0.875, 0.2858], ["Ga", 0.0, 0.0, 0.245], ["Ga", 0.25, 0.25, 0.245], ["Ga", 0.0, 0.5, 0.245], ["Ga", 0.25, 0.75, 0.245], ["Ga", 0.5, 0.0, 0.245], ["Ga", 0.75, 0.25, 0.245], ["Ga", 0.5, 0.5, 0.245], ["Ga", 0.75, 0.75, 0.245], ["As", 0.125, 0.375, 0.2041], ["As", 0.375, 0.125, 0.2041], ["As", 0.125, 0.875, 0.2041], ["As", 0.375, 0.625, 0.2041], ["As", 0.625, 0.375, 0.2041], ["As", 0.875, 0.125, 0.2041], ["As", 0.625, 0.875, 0.2041], ["As", 0.875, 0.625, 0.2041], ["Ga", 0.0, 0.25, 0.1633], ["Ga", 0.25, 0.0, 0.1633], ["Ga", 0.0, 0.75, 0.1633], ["Ga", 0.25, 0.5, 0.1633], ["Ga", 0.5, 0.25, 0.1633], ["Ga", 0.75, 0.0, 0.1633], ["Ga", 0.5, 0.75, 0.1633], ["Ga", 0.75, 0.5, 0.1633], ["As", 0.125, 0.125, 0.1225], ["As", 0.375, 0.375, 0.1225], ["As", 0.125, 0.625, 0.1225], ["As", 0.375, 0.875, 0.1225], ["As", 0.625, 0.125, 0.1225], ["As", 0.875, 0.375, 0.1225], ["As", 0.625, 0.625, 0.1225], ["As", 0.875, 0.875, 0.1225], ["Ga", 0.0047, 0.0004, 0.0808], ["Ga", 0.2517, 0.2509, 0.0798], ["Ga", 0.0083, 0.4951, 0.0838], ["Ga", 0.2522, 0.7532, 0.0788], ["Ga", 0.4959, 0.0039, 0.0787], ["Ga", 0.7441, 0.2537, 0.084], ["Ga", 0.4907, 0.5081, 0.0805], ["Ga", 0.7427, 0.7583, 0.0835], ["As", 0.1322, 0.3822, 0.0403], ["As", 0.3864, 0.1428, 0.0347], ["As", 0.1533, 0.902, 0.0394], ["As", 0.3673, 0.6205, 0.0339], ["As", 0.6272, 0.384, 0.0422], ["As", 0.8624, 0.1277, 0.0456], ["As", 0.6182, 0.8726, 0.0381], ["As", 0.8918, 0.6399, 0.0498], ["Ga", 0.9905, 0.2562, 0.0101], ["Ga", 0.2873, 0.0369, 0.9826], ["Ga", 0.0104, 0.7774, 0.0122], ["Ga", 0.2616, 0.4689, 0.988], ["Ga", 0.4958, 0.2943, 0.9942], ["Ga", 0.7633, 0.9883, 0.0029], ["Ga", 0.5169, 0.7276, 0.9956], ["Ga", 0.7482, 0.5359, 0.016], ["O", 0.4345, 0.3273, 0.4502], ["O", 0.1029, 0.2703, 0.7161], ["O", 0.7783, 0.9994, 0.6572], ["O", 0.0135, 0.9749, 0.9331], ["Si", 0.9111, 0.7608, 0.6845], ["O", 0.2965, 0.1222, 0.4473], ["O", 0.377, 0.6197, 0.7387], ["O", 0.6316, 0.4446, 0.5625], ["Si", 0.0192, 0.0459, 0.5275], ["O", 0.5562, 0.4774, 0.7458], ["O", 0.9063, 0.6786, 0.6455], ["O", 0.4568, 0.9293, 0.7578], ["O", 0.6343, 0.9753, 0.8177], ["P", 0.4448, 0.2544, 0.4866], ["O", 0.8767, 0.4592, 0.8114], ["Si", 0.1226, 0.9297, 0.8044], ["Si", 0.1628, 0.5994, 0.5727], ["O", 0.691, 0.2198, 0.6546], ["O", 0.2383, 0.9267, 0.7758], ["O", 0.0162, 0.1483, 0.559], ["O", 0.8482, 0.0393, 0.8076], ["Si", 0.517, 0.6046, 0.7313], ["O", 0.6935, 0.6145, 0.5153], ["O", 0.2159, 0.0852, 0.9381], ["O", 0.2815, 0.3896, 0.6347], ["O", 0.7603, 0.6292, 0.833], ["O", 0.5445, 0.6301, 0.6861], ["O", 0.4081, 0.2909, 0.8384], ["O", 0.5826, 0.338, 0.8848], ["Si", 0.6166, 0.3157, 0.677], ["O", 0.8925, 0.8767, 0.9922], ["O", 0.8331, 0.5524, 0.5766], ["Si", 0.8205, 0.0341, 0.4653], ["O", 0.1955, 0.4864, 0.8675], ["O", 0.573, 0.788, 0.8461], ["O", 0.59, 0.7133, 0.7508], ["O", 0.1677, 0.6611, 0.7642], ["O", 0.4886, 0.7439, 0.9448], ["O", 0.0428, 0.6282, 0.8987], ["O", 0.0853, 0.4389, 0.6705], ["O", 0.6877, 0.7434, 0.4552], ["O", 0.0728, 0.1175, 0.4186], ["O", 0.996, 0.5044, 0.4868], ["O", 0.5102, 0.7201, 0.5798], ["Si", 0.4588, 0.1745, 0.817], ["P", 0.6786, 0.6187, 0.4703], ["O", 0.0742, 0.0602, 0.8128], ["O", 0.6082, 0.1455, 0.4097], ["O", 0.8639, 0.1783, 0.6116], ["O", 0.3306, 0.2192, 0.5089], ["O", 0.0467, 0.6956, 0.9695], ["O", 0.2163, 0.4548, 0.7282], ["O", 0.3894, 0.9009, 0.8288], ["Si", 0.7133, 0.6023, 0.9373], ["O", 0.8892, 0.7948, 0.9211], ["Si", 0.2643, 0.5584, 0.7579], ["Si", 0.0762, 0.6212, 0.493], ["Si", 0.3036, 0.5421, 0.8437], ["O", 0.4035, 0.9411, 0.9652], ["O", 0.7748, 0.8414, 0.7739], ["O", 0.4823, 0.9642, 0.4399], ["P", 0.0913, 0.4086, 0.715], ["P", 0.3659, 0.9663, 0.7843], ["O", 0.4351, 0.3543, 0.5807], ["O", 0.9188, 0.3452, 0.9727], ["O", 0.8207, 0.1651, 0.4494], ["O", 0.8642, 0.7729, 0.5774], ["O", 0.3287, 0.7984, 0.4594], ["O", 0.6663, 0.639, 0.9808], ["O", 0.7876, 0.5527, 0.4542], ["Si", 0.6017, 0.3479, 0.7658], ["O", 0.6691, 0.4465, 0.6644], ["O", 0.2972, 0.9749, 0.5091], ["O", 0.9422, 0.2566, 0.7977], ["O", 0.8536, 0.5828, 0.943], ["O", 0.4841, 0.3086, 0.6568], ["Si", 0.4198, 0.3946, 0.628], ["P", 0.4062, 0.6713, 0.5618], ["O", 0.6034, 0.2637, 0.9527], ["Si", 0.1402, 0.3913, 0.6299], ["O", 0.962, 0.6504, 0.7986], ["O", 0.9898, 0.7087, 0.72], ["O", 0.991, 0.7225, 0.5121], ["O", 0.6903, 0.648, 0.6244], ["O", 0.2938, 0.4995, 0.799], ["O", 0.7857, 0.3077, 0.9144], ["O", 0.0332, 0.8495, 0.7798], ["O", 0.177, 0.4902, 0.9445], ["O", 0.7706, 0.2804, 0.842], ["O", 0.3881, 0.3862, 0.9727], ["O", 0.7789, 0.7618, 0.7032], ["O", 0.7521, 0.3355, 0.7701], ["Si", 0.5349, 0.9413, 0.8506], ["O", 0.9021, 0.3765, 0.4341], ["Si", 0.891, 0.916, 0.9456], ["Si", 0.9277, 0.3154, 0.9275], ["P", 0.5022, 0.4253, 0.5508], ["O", 0.7753, 0.9987, 0.9494], ["O", 0.528, 0.93, 0.898], ["P", 0.0857, 0.9558, 0.6583], ["O", 0.0399, 0.9186, 0.548], ["O", 0.5259, 0.1458, 0.4877], ["O", 0.0652, 0.1292, 0.9891], ["O", 0.1063, 0.0556, 0.6893], ["O", 0.4306, 0.5052, 0.8616], ["O", 0.9081, 0.1897, 0.6822], ["Si", 0.371, 0.8559, 0.4987], ["Si", 0.8224, 0.6676, 0.6076], ["O", 0.4871, 0.5198, 0.6248], ["O", 0.5117, 0.3451, 0.5149], ["O", 0.7946, 0.8454, 0.8495], ["O", 0.4934, 0.0845, 0.8507], ["Si", 0.8034, 0.1335, 0.6529], ["O", 0.9744, 0.0946, 0.7471], ["Si", 0.6029, 0.5651, 0.65], ["O", 0.994, 0.459, 0.7371], ["O", 0.9742, 0.8854, 0.6732], ["P", 0.6563, 0.3404, 0.9214], ["O", 0.1137, 0.4868, 0.5959], ["O", 0.8047, 0.4123, 0.5123], ["Si", 0.1091, 0.5001, 0.9044], ["O", 0.0425, 0.0304, 0.6227], ["O", 0.1182, 0.1, 0.4988], ["Si", 0.5061, 0.3916, 0.8476], ["O", 0.9976, 0.4095, 0.9013], ["O", 0.6061, 0.2879, 0.7213], ["Si", 0.5537, 0.0006, 0.4771], ["Si", 0.9574, 0.1141, 0.7922], ["Si", 0.0755, 0.0999, 0.9438], ["O", 0.0879, 0.2639, 0.6195], ["Si", 0.7493, 0.5067, 0.5429], ["P", 0.8432, 0.5864, 0.8008], ["Si", 0.2905, 0.8184, 0.8563], ["O", 0.5442, 0.222, 0.7836], ["O", 0.5666, 0.5535, 0.4588], ["O", 0.8659, 0.9329, 0.4315], ["O", 0.9982, 0.1941, 0.919], ["O", 0.5048, 0.9021, 0.5074], ["O", 0.2981, 0.6847, 0.8431], ["O", 0.6884, 0.6823, 0.9008], ["O", 0.3009, 0.624, 0.586], ["Si", 0.2554, 0.098, 0.4903], ["O", 0.6526, 0.4723, 0.934], ["O", 0.6931, 0.9872, 0.4783], ["Si", 0.9624, 0.6772, 0.9333], ["O", 0.5868, 0.4188, 0.8113], ["O", 0.1685, 0.5787, 0.5264], ["O", 0.1642, 0.8725, 0.8447], ["Si", 0.0385, 0.7157, 0.7633], ["O", 0.3517, 0.0986, 0.7945], ["Si", 0.9907, 0.7869, 0.5548], ["Si", 0.8748, 0.4492, 0.4728], ["Si", 0.0176, 0.1545, 0.7081], ["O", 0.1873, 0.8816, 0.6504], ["Si", 0.4373, 0.8659, 0.9275], ["Si", 0.7642, 0.9268, 0.8115], ["Si", 0.6997, 0.7403, 0.8585], ["P", 0.8248, 0.3253, 0.8072], ["O", 0.3478, 0.7467, 0.53], ["O", 0.1285, 0.6514, 0.4511], ["O", 0.0851, 0.7143, 0.5809], ["O", 0.9029, 0.0246, 0.5024], ["O", 0.3211, 0.838, 0.9004], ["O", 0.7841, 0.608, 0.7618], ["Si", 0.7274, 0.7394, 0.746], ["O", 0.4426, 0.542, 0.5386], ["Si", 0.0009, 0.158, 0.6049]]}, "structure_after_r2scan": {"lattice_angstrom": [[11.336, 0.0, 0.0], [0.0, 11.336, 0.0], [0.0, 0.0, 34.707]], "sites_fractional": [["Ga", 0.0007, 0.0162, 0.4029], ["Ga", 0.2407, 0.1632, 0.4125], ["Ga", 0.9799, 0.4613, 0.4003], ["Ga", 0.2275, 0.7342, 0.4192], ["Ga", 0.5366, 0.0335, 0.3954], ["Ga", 0.7684, 0.2071, 0.4129], ["Ga", 0.5026, 0.5045, 0.4032], ["Ga", 0.7791, 0.7966, 0.4116], ["As", 0.1405, 0.3605, 0.3715], ["As", 0.3768, 0.1237, 0.3618], ["As", 0.1268, 0.8679, 0.3724], ["As", 0.3583, 0.6247, 0.3715], ["As", 0.635, 0.3713, 0.3716], ["As", 0.8754, 0.1239, 0.3602], ["As", 0.6392, 0.8736, 0.3641], ["As", 0.876, 0.6316, 0.3723], ["Ga", 0.0069, 0.2552, 0.3264], ["Ga", 0.2471, 0.9937, 0.3267], ["Ga", 0.0026, 0.7497, 0.3281], ["Ga", 0.2445, 0.4958, 0.3275], ["Ga", 0.5046, 0.2608, 0.3269], ["Ga", 0.7514, 0.9994, 0.3229], ["Ga", 0.4982, 0.7469, 0.3282], ["Ga", 0.7461, 0.5042, 0.3285], ["As", 0.125, 0.125, 0.2858], ["As", 0.375, 0.375, 0.2858], ["As", 0.125, 0.625, 0.2858], ["As", 0.375, 0.875, 0.2858], ["As", 0.625, 0.125, 0.2858], ["As", 0.875, 0.375, 0.2858], ["As", 0.625, 0.625, 0.2858], ["As", 0.875, 0.875, 0.2858], ["Ga", 0.0, 0.0, 0.245], ["Ga", 0.25, 0.25, 0.245], ["Ga", 0.0, 0.5, 0.245], ["Ga", 0.25, 0.75, 0.245], ["Ga", 0.5, 0.0, 0.245], ["Ga", 0.75, 0.25, 0.245], ["Ga", 0.5, 0.5, 0.245], ["Ga", 0.75, 0.75, 0.245], ["As", 0.125, 0.375, 0.2041], ["As", 0.375, 0.125, 0.2041], ["As", 0.125, 0.875, 0.2041], ["As", 0.375, 0.625, 0.2041], ["As", 0.625, 0.375, 0.2041], ["As", 0.875, 0.125, 0.2041], ["As", 0.625, 0.875, 0.2041], ["As", 0.875, 0.625, 0.2041], ["Ga", 0.0, 0.25, 0.1633], ["Ga", 0.25, 0.0, 0.1633], ["Ga", 0.0, 0.75, 0.1633], ["Ga", 0.25, 0.5, 0.1633], ["Ga", 0.5, 0.25, 0.1633], ["Ga", 0.75, 0.0, 0.1633], ["Ga", 0.5, 0.75, 0.1633], ["Ga", 0.75, 0.5, 0.1633], ["As", 0.125, 0.125, 0.1225], ["As", 0.375, 0.375, 0.1225], ["As", 0.125, 0.625, 0.1225], ["As", 0.375, 0.875, 0.1225], ["As", 0.625, 0.125, 0.1225], ["As", 0.875, 0.375, 0.1225], ["As", 0.625, 0.625, 0.1225], ["As", 0.875, 0.875, 0.1225], ["Ga", 0.0049, 0.9998, 0.0808], ["Ga", 0.2528, 0.2486, 0.0795], ["Ga", 0.0083, 0.494, 0.084], ["Ga", 0.2538, 0.7512, 0.0788], ["Ga", 0.4964, 0.0021, 0.0787], ["Ga", 0.7441, 0.2533, 0.084], ["Ga", 0.4912, 0.5062, 0.0803], ["Ga", 0.7424, 0.7573, 0.0832], ["As", 0.1285, 0.3776, 0.0404], ["As", 0.3844, 0.1356, 0.0341], ["As", 0.1533, 0.8996, 0.0392], ["As", 0.3637, 0.6152, 0.034], ["As", 0.6247, 0.3784, 0.0416], ["As", 0.8603, 0.1236, 0.046], ["As", 0.6149, 0.8679, 0.0375], ["As", 0.8899, 0.6364, 0.0499], ["Ga", 0.9882, 0.2496, 0.0099], ["Ga", 0.2813, 0.0216, 0.9835], ["Ga", 0.009, 0.7731, 0.0131], ["Ga", 0.2555, 0.462, 0.9883], ["Ga", 0.491, 0.2865, 0.9942], ["Ga", 0.7608, 0.9848, 0.0038], ["Ga", 0.5115, 0.721, 0.9954], ["Ga", 0.747, 0.5304, 0.0166], ["O", 0.3902, 0.2654, 0.4499], ["O", 0.0735, 0.237, 0.7141], ["O", 0.7523, 0.9664, 0.6485], ["O", 0.0113, 0.9655, 0.9346], ["Si", 0.8821, 0.731, 0.6849], ["O", 0.28, 0.0439, 0.4468], ["O", 0.3546, 0.582, 0.7375], ["O", 0.6152, 0.4073, 0.5543], ["Si", 0.0079, 0.9975, 0.5294], ["O", 0.5348, 0.441, 0.744], ["O", 0.8761, 0.6502, 0.6458], ["O", 0.4662, 0.9164, 0.7595], ["O", 0.6433, 0.9562, 0.8232], ["P", 0.4114, 0.2005, 0.4865], ["O", 0.8623, 0.4282, 0.8097], ["Si", 0.1227, 0.9027, 0.7981], ["Si", 0.132, 0.5512, 0.5677], ["O", 0.68, 0.1971, 0.6473], ["O", 0.2437, 0.8904, 0.7719], ["O", 0.0346, 0.1004, 0.5597], ["O", 0.8605, 0.9954, 0.8102], ["Si", 0.4953, 0.5699, 0.7309], ["O", 0.6712, 0.5911, 0.512], ["O", 0.2147, 0.0747, 0.9385], ["O", 0.2667, 0.3522, 0.6321], ["O", 0.7433, 0.5939, 0.8333], ["O", 0.5229, 0.5986, 0.6861], ["O", 0.4028, 0.2661, 0.8392], ["O", 0.5788, 0.3338, 0.885], ["Si", 0.6079, 0.2853, 0.6738], ["O", 0.8911, 0.8744, 0.9943], ["O", 0.8022, 0.5271, 0.5763], ["Si", 0.8155, 0.0099, 0.4705], ["O", 0.1881, 0.4713, 0.8692], ["O", 0.5682, 0.7655, 0.8463], ["O", 0.5659, 0.6776, 0.7523], ["O", 0.1441, 0.6212, 0.7624], ["O", 0.4789, 0.726, 0.9446], ["O", 0.0362, 0.6176, 0.9002], ["O", 0.0729, 0.4057, 0.6682], ["O", 0.7003, 0.7327, 0.456], ["O", 0.0834, 0.1458, 0.4171], ["O", 0.9775, 0.4988, 0.4641], ["O", 0.4798, 0.6755, 0.5767], ["Si", 0.4449, 0.1505, 0.8154], ["P", 0.6614, 0.6106, 0.4673], ["O", 0.0791, 0.0377, 0.7998], ["O", 0.6208, 0.1502, 0.4171], ["O", 0.8555, 0.1378, 0.6042], ["O", 0.2985, 0.1602, 0.509], ["O", 0.045, 0.6898, 0.9706], ["O", 0.1933, 0.4143, 0.7286], ["O", 0.3863, 0.8749, 0.8274], ["Si", 0.71, 0.5868, 0.9394], ["O", 0.8824, 0.7856, 0.9238], ["Si", 0.2425, 0.5208, 0.757], ["Si", 0.0517, 0.6041, 0.4875], ["Si", 0.2922, 0.5206, 0.8424], ["O", 0.3917, 0.9209, 0.9647], ["O", 0.7544, 0.8086, 0.7753], ["O", 0.4953, 0.9375, 0.4348], ["P", 0.0688, 0.3752, 0.7127], ["P", 0.3654, 0.9417, 0.7835], ["O", 0.4297, 0.3144, 0.5809], ["O", 0.912, 0.3338, 0.9724], ["O", 0.8342, 0.142, 0.457], ["O", 0.8372, 0.7449, 0.5775], ["O", 0.338, 0.7733, 0.4535], ["O", 0.6606, 0.6299, 0.9818], ["O", 0.7501, 0.5221, 0.4493], ["Si", 0.5915, 0.3162, 0.7632], ["O", 0.6518, 0.4202, 0.6619], ["O", 0.2805, 0.9189, 0.512], ["O", 0.932, 0.2245, 0.7988], ["O", 0.8507, 0.5739, 0.9463], ["O", 0.4701, 0.2778, 0.6574], ["Si", 0.4055, 0.3591, 0.6272], ["P", 0.3812, 0.6232, 0.5568], ["O", 0.5939, 0.2479, 0.9519], ["Si", 0.1254, 0.3513, 0.6281], ["O", 0.9402, 0.625, 0.7978], ["O", 0.9619, 0.6761, 0.7197], ["O", 0.9533, 0.6822, 0.5111], ["O", 0.6604, 0.6251, 0.6238], ["O", 0.2739, 0.4689, 0.799], ["O", 0.7792, 0.2894, 0.9141], ["O", 0.0298, 0.8191, 0.7763], ["O", 0.1637, 0.4731, 0.9457], ["O", 0.7589, 0.2486, 0.8421], ["O", 0.3842, 0.382, 0.974], ["O", 0.7509, 0.733, 0.7042], ["O", 0.7413, 0.2978, 0.7697], ["Si", 0.532, 0.9188, 0.8507], ["O", 0.8683, 0.3496, 0.4284], ["Si", 0.8879, 0.9088, 0.9472], ["Si", 0.9209, 0.3027, 0.9273], ["P", 0.484, 0.3806, 0.5474], ["O", 0.7735, 0.9934, 0.9503], ["O", 0.5189, 0.9107, 0.8979], ["P", 0.0626, 0.918, 0.6614], ["O", 0.0269, 0.8692, 0.5489], ["O", 0.4989, 0.0981, 0.4904], ["O", 0.0654, 0.1235, 0.9894], ["O", 0.0806, 0.0196, 0.6919], ["O", 0.4222, 0.4851, 0.858], ["O", 0.8887, 0.1529, 0.6747], ["Si", 0.363, 0.8121, 0.4963], ["Si", 0.7926, 0.6418, 0.6076], ["O", 0.4642, 0.4882, 0.6244], ["O", 0.4791, 0.2969, 0.513], ["O", 0.7955, 0.806, 0.8495], ["O", 0.4849, 0.0594, 0.8479], ["Si", 0.783, 0.0973, 0.6446], ["O", 0.927, 0.0737, 0.7436], ["Si", 0.5789, 0.5364, 0.6492], ["O", 0.9702, 0.4298, 0.733], ["O", 0.9457, 0.8556, 0.6751], ["P", 0.6511, 0.326, 0.9218], ["O", 0.0935, 0.4366, 0.5919], ["O", 0.8083, 0.4044, 0.5098], ["Si", 0.0991, 0.4877, 0.9052], ["O", 0.0287, 0.9897, 0.6243], ["O", 0.0948, 0.0315, 0.494], ["Si", 0.4994, 0.3701, 0.8461], ["O", 0.9854, 0.4, 0.9008], ["O", 0.6083, 0.2583, 0.7183], ["Si", 0.5453, 0.9635, 0.4762], ["Si", 0.948, 0.0839, 0.7888], ["Si", 0.0745, 0.0909, 0.9442], ["O", 0.076, 0.2213, 0.6212], ["Si", 0.7302, 0.4852, 0.5394], ["P", 0.8244, 0.555, 0.8002], ["Si", 0.2831, 0.7974, 0.8539], ["O", 0.5225, 0.1967, 0.7798], ["O", 0.5403, 0.5746, 0.4524], ["O", 0.8704, 0.9219, 0.435], ["O", 0.997, 0.1845, 0.9192], ["O", 0.4962, 0.8588, 0.5041], ["O", 0.2867, 0.6635, 0.8401], ["O", 0.6825, 0.6579, 0.9013], ["O", 0.2705, 0.5805, 0.5792], ["Si", 0.2351, 0.0357, 0.4899], ["O", 0.6545, 0.4541, 0.9381], ["O", 0.6845, 0.9667, 0.4797], ["Si", 0.9581, 0.6686, 0.9352], ["O", 0.5807, 0.3887, 0.8094], ["O", 0.1259, 0.5341, 0.5211], ["O", 0.1601, 0.8572, 0.8405], ["Si", 0.0191, 0.6837, 0.7616], ["O", 0.3366, 0.0718, 0.7943], ["Si", 0.9622, 0.7444, 0.5543], ["Si", 0.8505, 0.4314, 0.466], ["Si", 0.9868, 0.1226, 0.7051], ["O", 0.1622, 0.8387, 0.6566], ["Si", 0.4259, 0.8466, 0.9266], ["Si", 0.7643, 0.8932, 0.8133], ["Si", 0.6921, 0.7104, 0.8585], ["P", 0.8128, 0.2921, 0.807], ["O", 0.3326, 0.6923, 0.522], ["O", 0.1195, 0.6669, 0.4533], ["O", 0.0508, 0.6611, 0.5791], ["O", 0.8788, 0.9894, 0.5113], ["O", 0.3124, 0.816, 0.8983], ["O", 0.7614, 0.576, 0.7619], ["Si", 0.7025, 0.7086, 0.7471], ["O", 0.4182, 0.494, 0.5357], ["Si", 0.994, 0.1157, 0.604]]}, "definitions": "The barrier for holes is the channel's valence edge less the insulator's, and that for electrons is the insulator's conduction edge less the channel's. By our own rule, the glass's valence edge passes over one filled level for every 20 anions, which in oxides usually puts it 0.2 to 0.7 eV under the highest, and with nitrogen can put it further. Its conduction edge passes over up to as many empty levels that are spread over fewer than ten atoms.", "run_times": ["r²SCAN and HSE06 on the channel's crystal in our DFT code (8 atoms): 46 s on 16 vCPUs (Intel Xeon).", "melt, quench and vibrations of the glass with PET-MAD, 6 runs (124 atoms): 1,257 to 6,115 s each on 4 vCPUs (AMD EPYC, Intel Xeon).", "r²SCAN relaxation of the glass in our DFT code, 6 runs (124 atoms): 129 to 330 s each on 16 vCPUs (AMD EPYC, Intel Xeon).", "levels of the glass in our DFT code, once with HSE06 and twice with dielectric-dependent PBE0, 6 runs (124 atoms): 301 to 378 s each on 16 vCPUs (AMD EPYC).", "melt and quench of the insulator on the channel with PET-MAD, 10 runs (255 atoms): 1,343 to 5,840 s each on 16 vCPUs (AMD EPYC).", "r²SCAN relaxation of the stack in our DFT code, 10 runs (255 atoms): 295 to 1,275 s each on 16 vCPUs (AMD EPYC, Intel Xeon)."]}